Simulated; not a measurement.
{"formula": "Pd5Pt3", "space_group": "R-3m", "property": "plasma frequency and Fermi velocity", "method": {"name": "r²SCAN", "program": "The DFT code and BoltzTraP2 26.3.1", "known_error": "In our tests on 28 metals, its plasma frequencies missed the measured ones by 13% in the median and were mostly too high, most of all in the magnets Fe and FeSn, at 1.7 and 2.6 times the measured."}, "notes": ["The sums over the Fermi surface are at 300 K, without spin–orbit coupling. The plasma frequency is Drude's, unscreened. All electrons are taken to have one mean free path λ, which isn't calculated. Correlations that make electrons heavier are left out.", "These are the figures of the magnetic order that is given, and can change much with that order."], "caution": "Some of these results are doubtful; see the notes after them.", "structure": {"cell": {"a": 5.535, "c": 13.616}, "sites": [["Pd", "3a", 0, 0, 0], ["Pd", "3b", 0, 0, 0.5], ["Pd", "9d", 0.5, 0, 0.5], ["Pt", "9e", 0.5, 0, 0]], "relaxed_in": "r²SCAN", "starting_structure": "a calculated one from the Alexandria database"}, "values": {"plasma_frequency_eV": 6.36, "rms_fermi_velocity_1e5_m_per_s": 3.63, "resistivity_times_mean_free_path_1e-16_ohm_m2": 5.36, "lowest_plasma_frequency_eV": 6.15, "highest_plasma_frequency_eV": 6.46, "resistivity_times_mean_free_path_along_best_axis_1e-16_ohm_m2": 5.22, "resistivity_times_mean_free_path_along_worst_axis_1e-16_ohm_m2": 5.67, "spin_polarisation_of_current_percent": -10}, "ground_state": {"method": "r²SCAN", "program": "dft", "energy_above_hull_meV_per_atom": 0, "magnetic_order": "ferromagnetic", "kind_of_order_is_decided_in_this_method": false}, "notes_on_the_results": {"notes": ["The plasma frequency is 6.46 eV in the ab plane and 6.15 along c, with a root mean square of 6.36.", "The resistivity times λ is 5.22 × 10⁻¹⁶ Ω m² in the ab plane and 5.67 along c, with a harmonic mean of 5.36.", "The mean plasma frequency is 4.26 eV for the majority spin and 4.73 eV for the minority spin, which add in squares. In these sums the two spins have 0.64 and 1.14 states per eV and atom, with root-mean-square velocities of 4.05 and 3.36 × 10⁵ m/s. With one relaxation time, the current's spin polarisation is 10%, in favour of the minority spin.", "A check of the slopes at some points suggests that the interpolation makes the plasma frequency about 5% too low.", "The remaining notes are on the crystal's structure and ground state.", "The magnetic order is undecided, since the lowest states are too close to rank with confidence. DFT often gives a metal weak moments that the real one lacks, so this one's may not be real.", "Spin–orbit coupling takes the ground state's largest spin moment from 0.38 to 0.23 μB."]}, "run_times": {"this_property": ["r²SCAN single point with band energies, 42 runs (8 atoms, 9×9×9 k-mesh, spin-polarised): from 14 s (bands at 85 k-points) to 39 s (bands at 474 k-points) on 16 vCPUs (AMD EPYC), summing to 16 min.", "BoltzTraP2, band interpolation and Boltzmann transport, 4 runs (8 atoms): from 28 s (39 bands, 85 irreducible k-points) to 52 s (40 bands, 1,313 irreducible k-points) on 4 vCPUs (AMD EPYC), summing to 2.5 min.", "BoltzTraP2, band interpolation and Boltzmann transport, 2 runs (8 atoms, 40 bands): 1.9 min (3,588 irreducible k-points) and 12 min (10,425 irreducible k-points) on 32 vCPUs (AMD EPYC).", "Together these used 12 vCPU-hours."]}}